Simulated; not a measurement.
{"formula": "Na3Ce2PuTe6", "space_group": "C2/m", "property": "band gap", "method": {"name": "HSE06, without phonons or spin–orbit coupling", "program": "dft", "known_error": "We have no test on such magnets, and in our tests on four magnetic dioxides of actinides HSE06 missed the measured gap by 0.3 eV on average."}, "notes": ["The least direct gap is taken within one spin.", "Spin–orbit coupling, which is left out, splits the 5f bands of plutonium, and may change this gap markedly.", "HSE06 with spin–orbit coupling isn't set up here for magnets.", "Coordinates of k are in the reciprocal axes of the conventional cell.", "The remaining notes are on the crystal's structure and ground state.", "r²SCAN leaves the 4f electron of trivalent Ce at the Fermi level, which can make an insulator a metal. A partly filled 4f shell has several states in r²SCAN, and a calculation can end in one that is up to 0.1 eV per atom above the lowest.", "A partly filled 5f shell has several states in r²SCAN, and a calculation can end in one that is up to 0.1 eV per atom above the lowest, with another gap and another ranking of the magnetic orders.", "Spin–orbit coupling, which is left out, splits the 5f bands of plutonium, and may change the band gap markedly.", "r²SCAN+rVV10 can choose the wrong magnetic order, or give one to a crystal that really has none."], "caution": "The crystal's structure or ground state is in some doubt; see the notes after the results.", "values": {"band_gap_eV": 1.73, "gap_type": "indirect", "valence_top_at": "Γ", "conduction_bottom_at": "zone-boundary point k = (0.5, 0.5, −0.5)", "least_direct_gap_eV": 2.14, "least_direct_gap_at": "Γ", "band_gap_with_spin_orbit_eV": null}, "structure": {"cell": {"a": 7.894, "b": 13.661, "c": 7.826, "beta": 109.55}, "sites": [["Na", "2a", 0, 0, 0], ["Na", "4g", 0, 0.3324, 0], ["Ce", "4h", 0, 0.1665, 0.5], ["Pu", "2d", 0, 0.5, 0.5], ["Te", "4i", 0.251, 0, 0.7423], ["Te", "8j", 0.2458, 0.3355, 0.7423]], "relaxed_in": "r²SCAN+rVV10", "starting_structure": "a calculated one from the Alexandria database"}, "ground_state": {"method": "r²SCAN+rVV10", "program": "dft", "energy_above_hull_meV_per_atom": 8, "band_gap_eV": 0.44, "magnetic_order": "ferromagnetic", "kind_of_order_is_decided_in_this_method": false}, "notes_on_the_results": {"notes": ["Both edges belong to the majority spin.", "The remaining notes are on the crystal's structure and ground state.", "The ground state's moments on plutonium are the spins alone, without the orbital moments that spin–orbit coupling brings. The real moments on plutonium, and their order, may be quite different, or they may vanish.", "The magnetic order is undecided, since the runs disagree on how the lowest states rank.", "An earlier run with moments ended about 25 meV per atom below the ground state that is given, in a state of the electrons that the final runs didn't find again. So the crystal's energy is probably too high by about that, and the differences between its magnetic orders are in doubt."]}, "run_times": {"this_property": ["HSE06 single point with band energies, 2 runs (12 atoms, 3×3×3 k-mesh, bands at 6 k-points, spin-polarised): 11 to 24 min each on 16 vCPUs (Intel Xeon).", "PBEsol+U single point, 2 runs (12 atoms, 8 k-points, spin-polarised): 30 s to 7.3 min each on 4 vCPUs (Intel Xeon).", "PBEsol+U search for the lowest filling of the orbitals (12 atoms, 8 k-points, spin-polarised, light settings): 3.8 min on 4 vCPUs (Intel Xeon).", "Together these used 10 vCPU-hours."]}}